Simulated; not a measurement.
{"formula": "Ba3Ti2VO8", "space_group": "P-3m1", "property": "magnetic ordering temperature, exchange couplings and magnons", "method": {"name": "r²SCAN+U (U = 1.4 eV on Ti and 1 eV on V) fit to collinear orders' energies, with a classical Monte Carlo", "program": "The DFT code and UppASD 6.0.2", "known_error": "On oxides and fluorides with a U it was mostly too low, and came within a quarter of the measured ordering temperature for 7 of 9 in our first test but only 1 of 11 in a second, where it gave 0.1 to 2 times the measured one, and it was far too high for a ferromagnetic iodide."}, "notes": ["These values belong to the calculated collinear order, which may well not be the real one, and another order would have others.", "The couplings are from the energies of collinear orders, with the relaxed crystal held. 6 runs were made, in cells of up to 28 atoms. The k-meshes have 24 to 36 points.", "The model leaves out anisotropy, which can hold a collinear order against a small gain.", "The Curie–Weiss temperature is much rougher than an ordering temperature, and can have the wrong sign where couplings compete.", "A coupling's neighbours are the number of such pairs that an atom of its first site has, on average.", "With the same couplings, quantum spins S would have mean-field and Curie–Weiss temperatures (S + 1)/S times as large as these classical ones.", "With a U the couplings and magnons may still be too strong. Classical spins order too low, which can hide that in the temperature.", "The remaining notes are on the crystal's structure and ground state.", "In our tests on oxides, the gap in r²SCAN with a U missed measured ones by 0.5 eV on average, and was about as often too wide as too narrow.", "r²SCAN+U can choose the wrong magnetic order, or give one to a crystal that really has none."], "caution": "Some of these results are doubtful; see the notes after them.", "values": {"neel_temperature_K": null, "mean_field_temperature_K": null, "curie_weiss_temperature_K": -25, "model_keeps_the_order": false, "magnon_bandwidth_meV": null, "mean_spins_with_what_they_induce_μB": {"V": 3.0}, "chief_couplings": [{"pair": "V–V", "distance_Å": 5.8, "neighbours": 6, "spins": "67% opposed", "J_meV": -0.99}, {"pair": "V–V", "distance_Å": 7.47, "neighbours": 2, "spins": "opposed", "J_meV": -0.25}]}, "structure": {"cell": {"a": 5.8, "c": 7.472}, "sites": [["Ba", "1a", 0, 0, 0], ["Ba", "2d", "1/3", "2/3", 0.3502], ["Ti", "2d", "1/3", "2/3", 0.7807], ["V", "1b", 0, 0, 0.5], ["O", "2d", "1/3", "2/3", 0.0187], ["O", "6i", 0.1666, 0.8334, 0.6811]], "relaxed_in": "r²SCAN+U (U = 1.4 eV on Ti and 1 eV on V)", "starting_structure": "a calculated one from the Alexandria database"}, "ground_state": {"method": "r²SCAN+U", "program": "dft", "energy_above_hull_meV_per_atom": 26, "magnetic_order": "antiferromagnetic"}, "notes_on_the_results": {"notes": ["They are fitted to E = −Σ J e·e over pairs of unit vectors, so a positive J favours parallel spins. There are 2 couplings, out to 7.5 Å, which take in those of longer bonds. The fit misses the energies by 0.10 meV per spin, where those energies span 4.5 meV per spin. So large a misfit could hide weak couplings that matter, so the results are rough.", "All of one atom's couplings add up to: V +2.49 meV. In such a sum each counts as positive where it favours this order. In the model, parallel spins lie 4.5 meV per spin above this order, with the structure held.", "Cooled in UppASD, the model ends in a spiral or canted state, 0.50 meV per spin below this order. That gain is 28.5% of the cooled state's energy. In that state the V–V pairs at 5.80 Å that are parallel in this order have a mean cosine of −0.50, and the V–V pairs at 5.80 Å that are opposed in this order have a mean cosine of −0.50.", "In a classical Monte Carlo (UppASD) the cooled state orders at 6.9 K, against 13 K in mean field. Since that state isn't the collinear order that was calculated, neither of its temperatures is given as a value.", "The remaining notes are on the crystal's structure and ground state.", "The lowest calculated mixture of competing phases rests on the fitted energy of V, with which that metal's compounds are usually off by 0.1 eV for each of its atoms, and seldom by over 0.3. Alloys and other metal-rich compounds of V are left out in r²SCAN+U, and one of them might lower the mixture."]}, "run_times": {"this_property": ["r²SCAN+U single point, 4 runs (28 atoms, 24 k-points, spin-polarised): 10 to 13 s each on 16 vCPUs (AMD EPYC), summing to 45 s.", "r²SCAN+U single point, 2 runs (28 atoms, 36 k-points, spin-polarised): 23 to 32 s each on 4 vCPUs (AMD EPYC).", "UppASD, classical Heisenberg Monte Carlo temperature scan with the model's ground state (2 spins and 8 couplings per cell, supercells of some thousands of spins): 19 s on 16 vCPUs (Intel Xeon).", "Together these used 21 vCPU-minutes."]}}